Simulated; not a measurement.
{"formula": "La7PS5", "space_group": "Cmcm", "property": "Bader charges", "method": {"name": "r²SCAN+rVV10, with Bader's analysis of the density", "program": "our DFT code", "known_error": "In our tests on over 100 crystals, our DFT code's and VASP's mean charges of an element differed by 0.01 e in the median, and by about 0.3 e at most, in perchlorates, where our DFT code's match a calculation with all the electrons."}, "notes": ["Sites are numbered by element in the order of the structure's list, and are given only where an element's atoms differ by 0.05 e or more.", "A Bader charge is not an oxidation state: in a salt it's usually smaller, and in an alloy it also counts how the atoms share the space.", "Our own script averages the atoms' charges, and gives any maximum of the density on a bond between two like atoms of a non-metal or metalloid to those atoms.", "Electrons between the atoms, as in an electride, count as an atom's unless the density has a maximum there."], "values": {"mean_charges_e": {"La": 1.39, "P": -1.94, "S": -1.56}, "charges_of_unlike_sites_e": {"La1": 1.28, "La2": 1.47, "La3": 1.13, "La4": 1.62, "S1": -1.52, "S2": -1.58, "S3": -1.56}, "mean_basin_volumes_Å3": {"La": 24.3, "P": 31.8, "S": 27.6}}, "structure": {"cell": {"a": 4.117, "b": 13.716, "c": 24.087}, "sites": [["La", "4c", 0, 0.4682, 0.25], ["La", "8f", 0, 0.0925, 0.615], ["La", "8f", 0, 0.1929, 0.1846], ["La", "8f", 0, 0.3618, 0.5364], ["P", "4c", 0, 0.8154, 0.25], ["S", "4a", 0, 0, 0], ["S", "8f", 0, 0.2732, 0.0738], ["S", "8f", 0, 0.4481, 0.6434]], "relaxed_in": "r²SCAN+rVV10", "starting_structure": "a calculated one from the Alexandria database"}, "ground_state": {"method": "r²SCAN+rVV10", "program": "our DFT code", "energy_above_hull_meV_per_atom": 64, "magnetic_order": "none"}, "run_times": {"this_property": ["Our DFT code, r²SCAN+rVV10 single point with Bader charges (26 atoms, 160 k-points): 99 s on 16 vCPUs (Intel Xeon)."]}}